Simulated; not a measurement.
{"formula": "AgNbS3", "space_group": "P-1", "property": "spin–orbit splittings at the band edges", "method": {"name": "r²SCAN with spin–orbit coupling", "program": "dft", "known_error": "In our tests on 11 semiconductors with no atom heavier than tellurium, r²SCAN's split-off energies were typically 5% under the measured ones (in Carrier and Wei, arXiv:cond-mat/0403409), while its gaps are usually too narrow, and its spin splittings have had only one test against measurement (Sakano et al., arXiv:1205.3005)."}, "notes": ["The bands, and so the gap, were made self-consistent with spin–orbit coupling, with no atom moved.", "The crystal has an inversion, which with time reversal keeps every level twofold, so no band's spins are split.", "Coordinates of k are in the reciprocal axes of the conventional cell.", "The remaining notes are on the crystal's structure and ground state.", "r²SCAN+rVV10 puts Cu's and Ag's filled d levels too high, so such a compound's gap is typically 0.6 to 1.1 eV too narrow, and can close."], "structure": {"cell": {"a": 3.3, "b": 7.033, "c": 8.332, "alpha": 89, "beta": 90, "gamma": 79.52}, "sites": [["Ag", "2i", -0.0307, 0.4498, 0.1946], ["Nb", "2i", 0.208, 0.105, 0.7836], ["S", "2i", 0.1996, 0.121, 0.3276], ["S", "2i", 0.3196, 0.8167, 0.995], ["S", "2i", 0.3742, 0.6738, 0.3459]], "relaxed_in": "r²SCAN+rVV10", "starting_structure": "a calculated one from the Alexandria database"}, "values": {"r²SCAN_gap_without_the_coupling_eV": 0.24, "r²SCAN_gap_with_the_coupling_eV": 0.23, "valence_top_at": "zone-boundary point k = (0, 0.5, 0)", "conduction_bottom_at": "near k = (0, 0.4, −0.4)", "valence_spin_splitting_meV": 0, "valence_spin_splitting_coefficient_α_eV_Å": 0, "conduction_spin_splitting_meV": 0, "conduction_spin_splitting_coefficient_α_eV_Å": 0}, "ground_state": {"method": "r²SCAN+rVV10", "program": "dft", "energy_above_hull_meV_per_atom": 63, "magnetic_order": "none"}, "notes_on_the_results": {"notes": ["Without the coupling, neither edge is a threefold level that lies clear of the other bands, so no split-off energy is given.", "The remaining notes are on the crystal's structure and ground state.", "The crystal lies 63 meV per atom above another structure of this formula, one built by analogy with a form of AgTaS₃, in space group Cmcm."]}, "run_times": {"this_property": ["r²SCAN single point (10 atoms, 56 k-points): 10 s on 4 vCPUs (AMD EPYC).", "r²SCAN single point (10 atoms, 216 k-points): 7 s on 16 vCPUs (AMD EPYC).", "r²SCAN single point with band energies, 2 runs (10 atoms, 128 k-points): 10 s (bands at 32 k-points) and 11 s (bands at 345 k-points) on 16 vCPUs (AMD EPYC).", "r²SCAN single point with band energies (10 atoms, 128 k-points, bands at 15 k-points): 50 s on 4 vCPUs (Intel Xeon).", "r²SCAN+SOC single point with band energies (10 atoms, 84 k-points, with a search for the band edges over many further k-points): 13 s on 16 vCPUs (AMD EPYC).", "Together these used 15 vCPU-minutes."]}}